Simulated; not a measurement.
{"formula": "TlPrTe2", "space_group": "R-3m", "property": "Seebeck coefficient against doping and temperature", "of": {"carriers": "holes"}, "method": {"name": "Boltzmann equation at a constant relaxation time, on HSE06's bands without spin–orbit coupling, as our own script fitted them to its levels and r²SCAN's", "program": "Our DFT code and BoltzTraP2 26.3.1", "known_error": "In our tests on 16 doped crystals with gaps under 1 eV in r²SCAN, it missed 66 measured coefficients by 20 μV/K in the median, and nine in ten by under 70. Those tests were with spin–orbit coupling. Our checks add no k-points between the lines that a note describes, so a value can occasionally be off by several times what they show, above all where many bands cross near an edge, as in a supercell."}, "notes": ["Each mass is that of one parabolic band with as many holes and the same conductivity or Seebeck coefficient. Those are of the holes alone, and count the undoped crystal's own among them.", "The values without an axis are for grains of all orientations side by side.", "While one sign of carrier conducts, the coefficient depends on how the relaxation time changes with energy, and not on its length. The second set of values has scattering in proportion to the density of states, which in doped crystals missed measurements by more, nearly always falling short, and sometimes had the wrong sign.", "Doping only moves the Fermi level in the static crystal's bands, which is crude at 10²¹ per cm³. Phonon drag and polarons are left out, and whether the crystal can be so doped or so heated isn't calculated.", "The remaining notes are on the crystal's structure and ground state.", "Pr is calculated as trivalent, with its 4f electrons held in the core, so their moment and levels are left out. Its PAW file is pslibrary's, regenerated with an added f projector that was set by agreement with VASP.", "Without spin–orbit coupling, a narrow gap in r²SCAN+rVV10 of a compound of Sb, Te, Hg or Tl can be too wide as well as too narrow.", "With spin–orbit coupling a gap in r²SCAN+rVV10 is usually too narrow, so it needn't be nearer the real one than the gap without.", "The ground state's values with spin–orbit coupling are our DFT code's without it, plus the changes that VASP finds in r²SCAN, since our DFT code can't add it with our PAW files that hold 4f electrons in the core."], "caution": "Some of these results are doubtful; see the notes after them.", "values": {"net_doping_per_cm3": [1e+18, 1e+19, 1e+20, 1e+21], "seebeck_coefficient_microvolt_per_K": {"300 K": [289, 118, 35, null], "600 K": [382, 196, 69, null], "900 K": [427, 251, 103, null]}, "seebeck_coefficient_with_scattering_by_density_of_states_microvolt_per_K": {"300 K": [240, 78, 10, null], "600 K": [325, 141, 24, null], "900 K": [375, 187, 42, null]}, "seebeck_coefficient_by_axis_microvolt_per_K": {"a": {"300 K": [289, 118, 35, null], "600 K": [383, 196, 71, null], "900 K": [421, 252, 105, null]}, "c": {"300 K": [289, 118, 34, null], "600 K": [382, 195, 67, null], "900 K": [437, 249, 99, null]}}, "conductivity_over_relaxation_time_1e18_per_ohm_m_s": {"300 K": [0.13, 1.3, 9.7, null], "600 K": [0.12, 1.2, 9.4, null], "900 K": [0.12, 1.1, 9.1, null]}, "conductivity_over_relaxation_time_by_axis_1e18_per_ohm_m_s": {"a": {"300 K": [0.12, 1.2, 9.0, null], "600 K": [0.11, 1.1, 8.9, null], "900 K": [0.11, 1.0, 8.6, null]}, "c": {"300 K": [0.15, 1.4, 11, null], "600 K": [0.14, 1.3, 11, null], "900 K": [0.13, 1.2, 10, null]}}, "undoped_seebeck_coefficient_microvolt_per_K": {"600 K": 288, "900 K": 177}, "undoped_seebeck_coefficient_with_scattering_by_density_of_states_microvolt_per_K": {"600 K": 776, "900 K": 515}, "undoped_seebeck_coefficient_by_axis_microvolt_per_K": {"a": {"600 K": 103, "900 K": 37}, "c": {"600 K": 745, "900 K": 533}}, "undoped_conductivity_over_relaxation_time_1e18_per_ohm_m_s": {"600 K": 0.00064, "900 K": 0.024}, "undoped_conductivity_over_relaxation_time_by_axis_1e18_per_ohm_m_s": {"a": {"600 K": 0.00068, "900 K": 0.026}, "c": {"600 K": 0.00055, "900 K": 0.021}}, "undoped_carriers_of_each_sign_per_cm3": {"600 K": 3700000000000000.0, "900 K": 1.5e+17}, "fermi_level_below_the_valence_band_top_eV": {"300 K": [-0.02, 0.07, 0.32, null], "600 K": [-0.1, 0.04, 0.3, null], "900 K": [-0.2, -0.01, 0.29, null]}, "conductivity_mass_in_electron_masses": {"300 K": [0.21, 0.22, 0.29, null], "600 K": [0.23, 0.24, 0.3, null], "900 K": [0.25, 0.26, 0.31, null]}, "seebeck_mass_in_electron_masses": {"300 K": [0.2, 0.21, 0.25, null], "600 K": [0.21, 0.22, 0.26, null], "900 K": [0.22, 0.23, 0.27, null]}, "highest_power_factor_over_relaxation_time_1e10_W_per_m_K2_s": {"300 K": 1.8, "600 K": 5.0, "900 K": 9.7}, "doping_at_that_power_factor_per_cm3": {"300 K": 8e+18, "600 K": 3e+19, "900 K": 3e+20}, "seebeck_coefficient_at_that_power_factor_microvolt_per_K": {"300 K": 130, "600 K": 129, "900 K": 69}, "with_a_coefficient_of_at_least_100_microvolt_per_K": {"highest_power_factor_over_relaxation_time_1e10_W_per_m_K2_s": {"900 K": 9.7}, "doping_at_that_power_factor_per_cm3": {"900 K": 9e+19}, "seebeck_coefficient_at_that_power_factor_microvolt_per_K": {"900 K": 108}}, "gap_of_these_bands_eV": 0.95}, "structure": {"cell": {"a": 4.561, "c": 24.214}, "sites": [["Tl", "3a", 0, 0, 0], ["Pr", "3b", 0, 0, 0.5], ["Te", "6c", 0, 0, 0.2418]], "relaxed_in": "r²SCAN+rVV10", "starting_structure": "a calculated one from the Materials Project"}, "ground_state": {"method": "r²SCAN+rVV10", "program": "our DFT code", "energy_above_hull_meV_per_atom": 0, "magnetic_order_without_4f_moments": "none"}, "notes_on_the_results": {"notes": ["The bands are r²SCAN's, corrected by a fit to HSE06's own levels at 56 k-points. Near the edges the fit misses a point that is left out of it by about 1 meV, on average.", "The bands have a gap of 0.95 eV, against a gap of 0.76 eV in r²SCAN. The 4f electrons of Pr are held in the core. That leaves out their moments, which would scatter the carriers, and their levels, which may lie in the gap and trap them.", "Within 0.3 eV of their top, the valence bands have maxima at the zone-boundary point k = (0, 0, 1.5) (one valley). Here k is in the reciprocal axes of the conventional cell. Valleys with a barrier of under 15 meV between them count as one. Where two bands cross, the interpolation can make the crossing look like a valley.", "These bands leave out spin–orbit coupling, which our DFT code can't give with the PAW files that we made to hold 4f in the core. It would change the coefficient wherever it splits or moves a band's edge. In VASP's r²SCAN, the bands have a gap of 0.66 eV with it, and a gap of 0.77 eV without.", "The sums count the calculated bands' states within 1.2 eV of the band edges, with BoltzTraP2's limit on the Fermi function's argument (fd._FD_XMAX) set to 60. For the second set, our script finds the mean squared velocity at each energy in bins of 0.005 meV, on up to eight randomly shifted k-meshes.", "BoltzTraP2 interpolated the bands from 564 k-points that symmetry leaves distinct, and misses further points near the edges by about 1 meV. The crystal's lattice planes lie up to 8.1 Å apart, so each k-point near a band edge was put on a line of 16 across the zone, at right angles to those planes. As a check, the sums were repeated with lines of half as many, and with a Fourier series that is smoother from one line to the next, each time with other random shifts. That changes the given tables of Seebeck coefficients and conductivities by 2% or less, with a coefficient's size taken as at least 86 μV/K and at most 500.", "The undoped crystal's own electrons and holes change the coefficient by 10 μV/K or more up to 10¹⁸ per cm³ at 900 K, and the second set's often at heavier doping and lower temperature too. Those values hang on the gap, and on giving electrons and holes the same relaxation time.", "The undoped values hang on the gap, and the coefficient above all on the assumption that electrons and holes have the same relaxation time. At 600 K they hold only for a perfect crystal, since a real one's defects can outnumber so few carriers. At 300 K so few carriers cross the gap that they aren't given.", "A null Seebeck coefficient at one doping is where the Fermi level would lie over 0.5 eV beyond the gap, which wasn't calculated.", "The highest power factor is sought among the dopings of 10¹⁷ to 10²¹ per cm³ that give the coefficient the carriers' own sign, and leave the Fermi level within 0.5 eV of the gap. At 900 K it is still rising at one of those limits. At 900 K its coefficient is under 100 μV/K in size, so the carriers' own conduction of heat would leave a poor thermoelectric.", "The remaining notes are on the crystal's structure and ground state.", "The ground state's band edges weren't searched for again with spin–orbit coupling, so its gap with that may be too wide."]}, "run_times": {"this_property": ["Our DFT code, r²SCAN single point, 2 runs (4 atoms): 4 s (64 k-points) and 8 s (256 k-points) on 4 vCPUs (AMD EPYC).", "Our DFT code, r²SCAN single point with band energies, 8 runs (4 atoms, 196 k-points): from 8 s (bands at 8 k-points) to 16 s (bands at 124 k-points) on 4 vCPUs (AMD EPYC), summing to 87 s.", "Gaussian-process model of a hybrid's correction to the bands, 3 runs: 1 to 2 s each on 4 vCPUs (AMD EPYC), summing to 4 s.", "Our DFT code, HSE06 single point with band energies, 2 runs (4 atoms, 49 k-points, light settings): 81 s (bands at 20 k-points) and 2.1 min (bands at 28 k-points) on 16 vCPUs (AMD EPYC).", "Our DFT code, r²SCAN single point with band energies, 2 runs (4 atoms, 196 k-points): 7 s (bands at 151 k-points) and 8 s (bands at 150 k-points) on 16 vCPUs (Intel Xeon).", "BoltzTraP2, band interpolation and Boltzmann transport, 3 runs (4 atoms, 6 bands): from 14 s to 25 s (both of those: 564 irreducible k-points) on 4 vCPUs (AMD EPYC), summing to 60 s.", "BoltzTraP2, band interpolation and search for valleys (4 atoms, 6 bands, 269 irreducible k-points): 9 s on 4 vCPUs (AMD EPYC).", "Together these used 70 vCPU-minutes."]}}